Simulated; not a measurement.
{"formula": "C6H17BClN", "space_group": "P2_1", "property": "band gap", "method": {"name": "HSE06, without phonons or spin–orbit coupling, but for the values that name the coupling", "program": "dft", "known_error": "In our tests on crystals of molecules or rare-gas atoms, HSE06's gap was 2 to 4.6 eV narrower than our G₀W₀'s and 3.8 narrower than one measured band gap, though 0.3 above one edge of absorption."}, "notes": ["HSE06's band edges were sought on its k-mesh, at points where the ground state's bands lie at or near their edges, and where its own levels pointed to a narrower gap. So a place that symmetry doesn't fix is usually taken from those bands, and is only rough.", "Coordinates of k are in the reciprocal axes of the conventional cell."], "structure": {"cell": {"a": 6.027, "b": 10.487, "c": 6.926, "beta": 112.43}, "sites": [["C", "2a", 0.0117, 0, 0.3669], ["C", "2a", 0.0367, 0.9078, 0.5421], ["C", "2a", 0.0489, 0.1254, 0.836], ["C", "2a", 0.2065, 0.8521, 0.9074], ["C", "2a", 0.2643, 0.072, 0.8012], ["C", "2a", 0.4013, 0.8597, 0.1236], ["H", "2a", 0.0527, 0.5931, 0.6073], ["H", "2a", 0.0271, 0.0835, 0.9716], ["H", "2a", 0.0627, 0.8106, 0.4985], ["H", "2a", 0.0328, 0.8803, 0.909], ["H", "2a", 0.1187, 0.6141, 0.2994], ["H", "2a", 0.0797, 0.2273, 0.8683], ["H", "2a", 0.1218, 0.4623, 0.7777], ["H", "2a", 0.1251, 0.4086, 0.4226], ["H", "2a", 0.1794, 0.0126, 0.3445], ["H", "2a", 0.1881, 0.7545, 0.8488], ["H", "2a", 0.2955, 0.1222, 0.676], ["H", "2a", 0.3477, 0.8028, 0.2305], ["H", "2a", 0.3414, 0.4254, 0.114], ["H", "2a", 0.4323, 0.9568, 0.1847], ["H", "2a", 0.4261, 0.0832, 0.9417], ["H", "2a", 0.4298, 0.3216, 0.874], ["H", "2a", 0.4908, 0.4612, 0.421], ["B", "2a", 0.4987, 0.9006, 0.7225], ["N", "2a", 0.2481, 0.9328, 0.7441], ["Cl", "2a", 0.4864, 0.2249, 0.3341]], "relaxed_in": "r²SCAN+rVV10", "starting_structure": "a measured one from the Crystallography Open Database"}, "values": {"band_gap_eV": 7.22, "gap_type": "indirect, but nearly direct", "valence_top_at": "near k = (0.06, 0, −0.33)", "conduction_bottom_at": "Γ", "least_direct_gap_eV": 7.23, "least_direct_gap_at": "Γ", "band_gap_with_spin_orbit_eV": 7.22}, "ground_state": {"method": "r²SCAN+rVV10", "program": "dft", "energy_above_hull_meV_per_atom": 116, "band_gap_eV": 6.25, "magnetic_order": "none"}, "notes_on_the_results": {"notes": ["Spin–orbit coupling doesn't change the gap in r²SCAN on this structure, and so is taken not to change HSE06's.", "The remaining notes are on the crystal's structure and ground state.", "Its volume ends 7% smaller than in the measured structure from which it began. The calculation leaves out thermal and zero-point expansion."]}, "run_times": {"this_property": ["HSE06 single point with band energies (52 atoms, 20 k-points, bands at 7 k-points): 1.7 min on 16 vCPUs (Intel Xeon).", "r²SCAN single point, 2 runs (52 atoms): 9 s (32 k-points) and 12 s (90 k-points) on 16 vCPUs.", "r²SCAN single point with band energies, 2 runs (52 atoms, 32 k-points): 16 s (bands at 16 k-points) and 32 s (bands at 69 k-points) on 16 vCPUs (Intel Xeon).", "r²SCAN+SOC single point with band energies (52 atoms, 32 k-points, with a search for the band edges over many further k-points): 2.1 min on 16 vCPUs (Intel Xeon).", "Together these used 78 vCPU-minutes.", "Of these, the runs added for a study of the band edges with spin–orbit coupling (methods run: r²SCAN, r²SCAN+SOC) used 52 vCPU-minutes.", "A calculation may also rest on runs that weren't added for it."]}}